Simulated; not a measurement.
{"formula": "AgCuS", "space_group": "Cmcm", "property": "self-trapping of a carrier as a small polaron", "of": {"carrier": "electron"}, "method": {"name": "r²SCAN supercell at one k-point, searched from several distortions in PBEsol, with the carrier's self-interaction avoided by taking its energy from an orbital of the distorted, neutral cell and its forces from a run with a twentieth of it", "program": "VASP 6.6.1, with our DFT code for the permittivities", "known_error": "In 34 cases in oxides and halides, of which only three were free holes, it agreed with measurement on whether a carrier traps itself."}, "notes": ["A starting distortion around a single atom was calculated for Ag and Cu, and for no other element.", "The remaining notes are on the crystal's structure and ground state.", "r²SCAN puts Cu's and Ag's filled d levels too high, so such a compound's gap is typically 0.6 to 1.1 eV too narrow, and can close."], "caution": "Some of these results are doubtful; see the notes after them.", "structure": {"cell": {"a": 3.93, "b": 6.767, "c": 8.273}, "sites": [["Ag", "4a", 0, 0, 0], ["Cu", "4c", 0, 0.4708, 0.25], ["S", "4c", 0, 0.8072, 0.25]], "relaxed_in": "r²SCAN", "starting_structure": "a measured one from the Crystallography Open Database"}, "values": {"trapping_energy_eV": 0.0}, "ground_state": {"method": "r²SCAN", "program": "our DFT code", "energy_above_hull_meV_per_atom": 17, "magnetic_order": "none"}, "notes_on_the_results": {"notes": ["The supercell has 48 atoms, and its images lie 10.4 Å apart. In that cell, at one mean-value k-point, away from Γ, VASP relaxed three starting distortions with PBEsol, in which none bound the electron, and then the likeliest of them with r²SCAN. In r²SCAN, at that k-point, the undistorted cell's lowest empty orbital is 37% on S, 32% on Ag and 31% on Cu, counting only what lies within spheres about the atoms, which would miss much of it if it is s-like.", "No self-trapped electron was found. From the likeliest starting structure it spread too far to count as localised in both functionals, even when the forces that it exerts on the atoms were artificially increased. So the trapping energy is given as 0. A large polaron, wider than the cell, isn't ruled out.", "Another form of this crystal is 1 meV per atom lower, so this one may be unstable to a distortion that this supercell can't hold.", "The remaining notes are on the crystal's structure and ground state.", "The crystal's relaxation began in space group Cmc2_1 with 6 atoms in the primitive cell, and ended within 0.03 Å of the higher symmetry of space group Cmcm."]}, "run_times": {"this_property": ["Our DFT code, r²SCAN single point, 2 runs (6 atoms): 13 s (108 k-points) and 27 s (384 k-points) on 4 vCPUs (Intel Xeon).", "Our DFT code, r²SCAN DFPT permittivity and Born charges with their ground state (6 atoms, 108 k-points): 10 min on 4 vCPUs (Intel Xeon).", "Our DFT code, r²SCAN DFPT Γ-point phonons with their ground state (6 atoms, 108 k-points): 4.6 min on 16 vCPUs (Intel Xeon)."]}}